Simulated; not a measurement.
{"formula": "CrGe", "space_group": "P2_13", "property": "phonon-limited electrical resistivity", "method": {"name": "An attempt at harmonic phonons and their coupling to each spin's electrons by linear response in PBEsol, without spin–orbit coupling, and then at the Boltzmann equation with the spins held as they came out, whose result our own script scales to the converged plasma energies", "program": "dft"}, "notes": ["Those differ slightly, which adds to the error of any difference between the runs, and can by itself fail a check.", "Magnons and disorder of the spins are left out. They add to the resistivity and mix the two spins' currents, the more so the nearer the ordering temperature is, which isn't calculated here.", "These numbers are for spins that are held in order, which can itself make directions differ. If the real crystal orders only below 300 K, or not at all, then at 300 K its current isn't polarised, and any disordered moments may scatter more than the phonons do.", "It's in PBEsol since the DFT code's linear response in r²SCAN doesn't take magnets.", "The remaining notes are on the crystal's structure and ground state.", "r²SCAN puts the magnetic metals Cr, Fe and Co too low in energy beside many of their compounds, so one that has been made can seem unstable, most of all where that element is among its competing phases.", "A non-collinear magnetic order, of which none was calculated, may be lower.", "r²SCAN can give a metal moments that are too large, or that the real one lacks, and can choose the wrong order.", "r²SCAN's large moments on Cr made several metals' volumes over 5% too large in our tests."], "caution": "Some of these results are doubtful; see the notes after them.", "structure": {"cell": {"a": 4.895}, "sites": [["Cr", "4a", 0.1128, 0.1128, 0.1128], ["Ge", "4a", 0.4039, 0.4039, 0.4039]], "relaxed_in": "r²SCAN", "starting_structure": "a calculated one from the Materials Project"}, "values": {"resistivity_300K_microohm_cm": null}, "ground_state": {"method": "r²SCAN", "program": "dft", "energy_above_hull_meV_per_atom": 69, "magnetic_order": "antiferromagnetic"}, "notes_on_the_results": {"notes": ["No value is given. PBEsol loses or turns 100% of its moments, so the response would be of another state than the ground state's. Either state may be the real one.", "The run's numbers follow all the same. They may be far off.", "The DFT code relaxed the crystal again in PBEsol, starting from the ground state's magnetic order, where its volume is 11.5% smaller. The moments within its atoms' spheres are 72% below the ground state's, and its net moment is 0.74 μB per formula unit, against the ground state's 0.00. Linear response gave its harmonic phonons and their coupling to each spin's electrons, on a mesh that stands for a supercell 14 Å wide.", "With the spins held as they came out, the Boltzmann equation gives a perfect crystal 92.8 μΩ cm from phonons at 300 K. The mean free path, weighted by the current, is 1.87 nm. That is so short that a real crystal's resistivity would begin to saturate.", "Carriers, in PBEsol: those of the majority spin have a plasma energy of 1.64 eV and 0.60 states per eV per atom, with λ = 0.54 and λ_tr = 0.62. Those of the minority have a plasma energy of 2.07 eV and 0.37 states per eV per atom, with λ = 0.56 and λ_tr = 0.57. λ_tr counts each collision by how much it turns the current.", "By Ziman's formula, each spin's conductivity goes as its plasma energy squared over λ_tr. If only phonons scatter, and no collision flips a spin, the current's spin polarisation is then −27%.", "By Drude's formula, the resistivity is scaled from the plasma energies on the Fermi surface's mesh to the converged ones. On half as many points along each axis of that mesh, it differs by 2%. For any spin that carries much of the current, the full mesh's density of states is within 3% of the converged one. The phonons' own mesh wasn't refined. The phonons were calculated directly at none of the wavevectors that would double the primitive cell, so an instability there could be missed.", "The remaining notes are on the crystal's structure and ground state.", "In its magnetic order, a distortion strains the crystal by up to 0.4% and shifts atoms by up to 0.07 Å, which is averaged out in the structure that is given."], "on_the_method": {"known_error": "It leaves out magnons and disorder of the spins, and in our tests it gave 0.24 to 0.79 times the measured resistivities of seven magnets that are ordered at 300 K, and Fe's current a polarisation of 21%, against 77% measured in a film (arXiv:2412.20531). Those runs had passed the checks that this one failed."}}, "run_times": {"this_property": ["PBEsol single point (8 atoms, 96 k-points, spin-polarised): 13 s on 4 vCPUs (AMD EPYC).", "PBEsol relaxation (8 atoms, 320 k-points, spin-polarised, 7 steps): 3.1 min on 16 vCPUs (AMD EPYC).", "PBEsol relaxation (8 atoms, 360 k-points, 5 steps): 24 s on 4 vCPUs (AMD EPYC).", "PBEsol relaxation, 2 runs (8 atoms, 896 k-points, 4 steps): 16 s and 27 s (spin-polarised) on 16 vCPUs (AMD EPYC).", "PBEsol single point, 2 runs (8 atoms, 896 k-points, spin-polarised): 1.7 to 4.8 min each on 16 vCPUs (AMD EPYC).", "PBEsol DFPT electron–phonon coupling with its ground state and Boltzmann resistivity (8 atoms, 6×6×6 k-mesh, 3×3×3 q-mesh, 18×18×18 fine k- and q-mesh, spin-polarised): 28 min on 60 vCPUs (Intel Xeon).", "Together these used 31 vCPU-hours."]}}